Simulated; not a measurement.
{"film": "amorphous In–Ga oxide (In:Ga = 1:2)", "defect": "one added H", "method": "Plane-wave PAW DFT in VASP 6.6.1, with the potentials In_d, Ga_d_GW, Zn, O and H, at 450 eV, in a periodic amorphous cell of about 72 metal atoms, made self-consistent at the one k-point (¼, ¼, ¼). Each run begins with a rough one in PBEsol, which in a charged cell gives a BRMIX warning, as it starts from neutral atoms. Every run is a single point at a structure that r²SCAN relaxed in our DFT code, in a cell that a learned potential had quenched. A defect's structure is a minimum from a search about one site. It needn't be the lowest there, nor its charge the stable one. The cell has one defect for about 100 O, and a uniform background cancels any charge. Its O are matched to the perfect film's by the least movement, which also names any vacant site, and a distance from the defect is from the nearest of that site and its H. r²SCAN and LAK are meta-GGAs, and HSE06 is a screened hybrid. A shift is a core electron's binding energy, as XPS sees it, less its element's mean in the perfect cell. An initial-state shift has no hole, and is that of the depth of r²SCAN's 1s level, for the metals too. A shift with the hole comes from the cost in total energy of taking an electron from one atom's O 1s, In 3d, Ga 2p or Zn 2p shell and out of the cell, while the valence electrons relax, without spin, and the atoms and the other core electrons are held. That cost less the 1s level's depth is set against its mean over eight O, or two atoms of that metal, drawn at random from the perfect cell, and the difference is added to the initial-state shift. A defect's cell is aligned with the perfect one on the levels of the half of the atoms that lie furthest from the defect. The atoms described are any hydroxyl's O, the nearest metal to any H on metal and, where electrons are trapped, the nearby metal or pair of metals whose spheres gain most s electrons in r²SCAN. Beside an H, those must also match the metals that hold the electrons in our DFT code. If that leaves no O or no metal, the most changed one is added, which is that within 4 Å whose 1s level the defect moves most, up or down. In, Ga and Zn count as bonded to O within 2.65, 2.35 and 2.5 Å, and to H within 2.45, 2.2 and 2.25, and H to O within 1.3.", "film's_making": "The film is modelled by 8 cubic, periodic and stoichiometric cells of 180 atoms, with no surface and no hydrogen of their own. A learned potential cooled each from a melt, at 10 K/ps from 1,900 to 700 K, at no pressure. r²SCAN relaxed the cells to zero pressure, though a cube keeps a shear stress of about 1 GPa, and aged them: it put a vacancy (neutral, and +2) or a proton at each O, or a hydride beside each metal atom, relaxed, undid that and relaxed again, and kept any form that was over 0.04 eV lower with no O–O or metal–metal bond. A wider search can still find lower ones. A sputtered or ALD film isn't made so, and its structure may differ.", "known_errors": "An initial-state shift can have the wrong sign beside a defect: in our first 450 or so defects, r²SCAN's hole added 0.4 to 1.0 eV at a hydroxyl, and took 0.3 to 1.0 eV from a metal with trapped electrons, 0.2 ± 0.1 from a hydride's metal and 0.1 ± 0.2 from an O beside a vacancy. Beside a charged defect that was alone, with no free carriers, the shifts would be roughly 0.2 eV higher for each positive charge and lower for each negative one, which can be 100% of them, and that isn't added. The few drawn atoms leave the zero of the shifts with a hole unsure by about 0.04 eV, or 8% of a shift of 0.5 eV. In five defects' cells, a cutoff of 600 eV or four k-points moved r²SCAN's shifts by at most 0.01 eV, or 2% of their mean size. Between gases, such shifts were within about 5% of those of PySCF with all electrons, though each metal had only two or three gases. No larger cell was tried, and no second code has repeated a film.", "lab_check": "Against hydroxyls' measured O 1s shifts in eight crystalline hydroxides and oxyhydroxides, r²SCAN's were 14% (0.16 eV) off on average, mostly too small, which passes our bar of 25%. LAK's and HSE06's were 12% off. In amorphous InGaZnO₄, ZnGa₂O₄ and ZnAl₂O₄, seven separations of O 1s from a metal's line, less the same in that metal's own oxide, were 92% (0.23 eV) off in r²SCAN, which misses that bar, though the sources themselves scatter by 0.1 to 0.3 eV. The shifts of metal–metal bonds in GaSe and InSe had the right sign and were 33% too small, but are too few for a test. No shift at a vacancy or a hydride was checked.", "series": "XPS shifts: added H atoms in amorphous In–Ga oxide (In:Ga = 1:2)", "cell": {"name": "cell 6, site 135", "atoms_with_no_defect": "In24 Ga48 O108", "side_Å": 13.07, "film's_density_g/cm³": 5.82}, "charge": "−1", "hydrogen_is": "a hydroxyl", "atoms_within_4_Å_of_the_defect_or_described_below,_by_their_numbers_in_this_cell,_xyz_in_Å": "H 180: 0.00 0.00 0.00; O 135: -0.69 -0.15 -0.71; O 105: 1.27 -0.29 0.85; Ga 69: 0.09 -1.43 -1.89; Ga 54: -2.21 0.91 -0.62; Ga 31: 0.41 -1.28 2.16; O 172: -1.89 1.70 0.98; O 108: -1.24 -2.07 1.49; O 123: -0.34 2.62 -1.14; O 151: 1.74 -0.76 -2.22; In 5: 1.71 2.27 -0.70; O 130: 0.12 -2.95 -0.83; O 98: -0.77 0.03 3.07; Ga 30: 3.08 -0.46 0.85; O 143: 1.00 2.94 1.18; O 158: -1.43 -1.12 -2.91; O 72: 3.42 1.23 0.09; O 113: -3.56 -0.41 -0.84; Ga 27: -1.70 -3.26 0.15; Ga 41: -1.67 1.85 2.82; In 16: -1.07 3.70 0.65; In 13: -2.49 -1.15 2.89; In 3: 2.40 -1.24 4.04", "about_this_form": ["Its H is bonded as at charge +1, and metals nearby trap the two further electrons. Except in Ga-rich films with no In, such forms nearly always lie over their site's form at +1 in HSE06, even with the Fermi level at the conduction edge."], "atoms": [{"line": "O 1s of atom 135", "is": "a hydroxyl's O", "neighbours_(and_how_many_O_each_metal_has)": "Ga at 1.86 Å (4 O), Ga at 1.90 Å (4 O); H at 0.999 Å", "from_the_defect_Å": 1.0, "in_the_perfect_film": "Ga at 1.85 Å (4 O), Ga at 1.92 Å (4 O), Ga at 1.94 Å (5 O)", "moved_from_there_Å": 0.53, "initial-state_shift_in_r²SCAN_eV": 0.14, "of_which_the_change_from_the_perfect_film_eV": -0.14, "shift_with_the_hole_eV": {"r²SCAN": 0.75, "LAK": 0.82, "HSE06": 0.74}}, {"line": "Ga 2p of atom 31", "is": "a metal with a share of the trapped electrons", "neighbours": "O at 1.85, 1.96 and 1.98 Å; nearest metal In at 2.73 Å", "from_the_defect_Å": 2.54, "in_the_perfect_film": "O at 1.80, 1.85, 1.86 and 1.90 Å; nearest metal In at 2.97 Å", "moved_from_there_Å": 1.05, "s_electrons_gained_in_r²SCAN": 0.14, "initial-state_shift_in_r²SCAN_eV": -0.16, "of_which_the_change_from_the_perfect_film_eV": -0.23, "shift_with_the_hole_eV": {"r²SCAN": -0.8, "LAK": -0.85, "HSE06": -0.83}}, {"line": "In 3d of atom 3", "is": "a metal with a share of the trapped electrons", "neighbours": "O at 2.09, 2.17, 2.17, 2.23 and 2.35 Å; nearest metal Ga at 2.73 Å", "from_the_defect_Å": 4.86, "in_the_perfect_film": "O at 2.08, 2.09, 2.13, 2.16, 2.24 and 2.39 Å; nearest metal In at 3.09 Å", "moved_from_there_Å": 0.18, "s_electrons_gained_in_r²SCAN": 0.07, "initial-state_shift_in_r²SCAN_eV": -0.27, "of_which_the_change_from_the_perfect_film_eV": -0.07, "shift_with_the_hole_eV": {"r²SCAN": -0.71, "LAK": -0.77, "HSE06": -0.8}}], "other_atoms_within_4_Å": {"columns": "the atom (and its neighbours), its distance from the defect in Å, its initial-state shift in r²SCAN, and the change in that from the perfect film, in eV", "rows": ["O 105 (Ga2, was InGa2) 1.55 -0.52 -0.68", "Ga 69 (4 O) 2.37 -0.12 -0.12", "Ga 54 (4 O, was 5 O) 2.47 0.30 -0.07", "O 172 (InGa2) 2.72 -0.41 0.06", "O 108 (InGa2) 2.84 0.12 -0.16", "O 123 (In2Ga, was In2Ga2) 2.88 -0.46 -0.41", "O 151 (In2Ga) 2.92 -0.38 -0.20", "In 5 (5 O) 2.93 0.28 -0.25", "O 130 (Ga3) 3.06 0.04 -0.02", "O 98 (In2Ga2) 3.16 0.04 -0.29", "Ga 30 (4 O) 3.23 -0.38 -0.29", "O 143 (In3) 3.33 -0.29 -0.19", "O 158 (InGa2) 3.44 -0.07 -0.41", "O 72 (InGa2) 3.64 0.28 -0.32", "O 113 (Ga3) 3.68 0.54 0.15", "Ga 27 (5 O) 3.68 0.06 0.00", "Ga 41 (5 O) 3.76 -0.17 -0.04", "In 16 (6 O) 3.91 -0.47 -0.15", "In 13 (5 O) 3.99 0.20 -0.02"]}, "initial-state_shifts_in_r²SCAN_of_the_cell's_107_O_other_than_a_hydroxyl's": {"mean_change_from_the_perfect_film_of_the_11_within_4_Å_eV": -0.23, "greatest_eV": {"here": 0.92, "at_the_same_sites_in_the_perfect_film": 0.97}, "number_over_+0.8_eV": {"here": 1, "at_the_same_sites_in_the_perfect_film": 2}}, "rough_addition_to_the_shifts_beside_the_defect_if_it_were_alone,_with_no_background_or_free_carriers,_as_a_point_charge_in_the_film's_calculated_static_permittivity_eV": -0.21, "mean_seconds_for_one_hole_on_16_vCPUs,_with_the_last_two_starting_from_r²SCAN's_orbitals": {"the start in PBEsol": 311, "r²SCAN": 487, "LAK": 677, "HSE06": 3133}, "run_times": ["r²SCAN ground state, with core levels and field gradients, in VASP, 2 runs (180 to 181 atoms): 742 to 842 s each on 16 vCPUs (AMD EPYC, Intel Xeon).", "single points with a core hole in r²SCAN, then LAK, then HSE06, in VASP, 3 runs (181 atoms): 4,111 to 5,567 s each on 16 vCPUs (AMD EPYC).", "LAK ground state, with core levels and field gradients, in VASP (181 atoms): 1,119 s on 16 vCPUs (AMD EPYC).", "HSE06 ground state, with core levels and field gradients, in VASP (181 atoms): 3,450 s on 16 vCPUs (AMD EPYC)."]}